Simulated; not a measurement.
{"formula": "Y2Co2AlSn3", "space_group": "Cm", "property": "orbital make-up of the electronic states", "method": {"name": "r²SCAN, with Löwdin's projections of the states", "program": "our DFT code", "known_error": "In our tests on 61 crystals, our DFT code and VASP agreed within 0.05 eV on a centre and 1 point on a share nine times in ten, but another choice of orbitals often changes a share by 10 to 60% of itself, and typically moves a centre by 0.1 eV, or by 0.3 for an early metal's d and 0.7 for a metal's p."}, "notes": ["Our DFT code projects the states on free atoms' orbitals, made orthogonal by Löwdin's method, and our own script averages over energy, so counts and shares are approximate.", "A shell's centre is the mean energy of the middle 80% of its filled states, over all its element's atoms, and its marks are the means around their 10% and 90% points. Its count includes its share of the bonds, so a formally empty shell has one too.", "Energies are from the Fermi level, and states are counted down to −12 eV, or −17 for Y 4d, Al 3p, Sn 5s and Sn 5p. A shell may have gaps between its marks, so its centre is a mean and needn't be a level. Weight in a distant band can pull a mark far out, and the centre too.", "Densities of states are of both spins, and are converged to about 5%, except beside narrow peaks and in dips. Those at the Fermi level are averaged over about 0.1 eV, so beside a steep edge they take in its tail.", "The rest of the states lies in shells that aren't named, such as most elements' outer s, or in no orbital, as between the atoms. Most metals' empty p shells aren't projected on, so their neighbours' counts and shares take in part of that weight.", "The d shell of Y is wide enough to take in part of the neighbours' states, so its weight in the filled states and at the Fermi level can be too high.", "These states are calculated without spin–orbit coupling, which would split Sn 5p.", "The remaining notes are on the crystal's structure and ground state.", "r²SCAN puts the magnetic metals Cr, Fe and Co too low in energy beside many of their compounds, so one that has been made can seem unstable, most of all where that element is among its competing phases."], "structure": {"cell": {"a": 10.523, "b": 4.186, "c": 7.115, "beta": 89.89}, "sites": [["Y", "2a", 0, 0, 0], ["Y", "2a", 0.1317, 0, 0.516], ["Co", "2a", 0.268, 0, 0.996], ["Co", "2a", 0.8456, 0, 0.5024], ["Al", "2a", 0.7239, 0, 0.8063], ["Sn", "2a", 0.4158, 0, 0.2986], ["Sn", "2a", 0.4155, 0, 0.7074], ["Sn", "2a", 0.7046, 0, 0.1969]], "relaxed_in": "r²SCAN", "starting_structure": "a calculated one from the Open Quantum Materials Database"}, "values": {"filled_shells": {"Y 4d": {"electrons_per_atom": 2.2, "centre_eV": -2.52, "lower_mark_eV": -7.0, "upper_mark_eV": -0.5}, "Co 3d": {"electrons_per_atom": 8.1, "centre_eV": -1.48, "lower_mark_eV": -2.8, "upper_mark_eV": -0.7}, "Al 3p": {"electrons_per_atom": 2.2, "centre_eV": -3.21, "lower_mark_eV": -8.0, "upper_mark_eV": -0.9}, "Sn 5s": {"electrons_per_atom": 1.3, "centre_eV": -8.07, "lower_mark_eV": -10.3, "upper_mark_eV": -3.5}, "Sn 5p": {"electrons_per_atom": 2.8, "centre_eV": -3.45, "lower_mark_eV": -7.0, "upper_mark_eV": -1.1}}, "states_at_the_fermi_level_per_eV_per_atom": 0.29, "mean_states_per_eV_per_atom_in_ranges_from_the_fermi_level": {"−1.5 to 0 eV": 1.06, "−0.3 to 0 eV": 0.33, "0 to 0.3 eV": 0.24, "0 to 1.5 eV": 0.53}, "shares_at_the_fermi_level_percent": {"Co 3d": 40, "Y 4d": 27, "Sn 5p": 19, "Al 3p": 5, "Sn 5s": 2, "the rest": 7}, "states_at_the_fermi_level_per_eV_per_atom_of_its_element": {"Y 4d": 0.31, "Co 3d": 0.46, "Al 3p": 0.12, "Sn 5s": 0.017, "Sn 5p": 0.15}}, "ground_state": {"method": "r²SCAN", "program": "our DFT code", "energy_above_hull_meV_per_atom": 135, "magnetic_order": "none"}, "notes_on_the_results": {"notes": ["Within 1.5 eV of the Fermi level the density of states, per eV and atom and averaged over about 0.1 eV, is highest (2.03) at −1.30 eV. It stays above half of that from −2.03 to −0.73 eV, which reaches beyond those 1.5 eV. Within 1.5 eV of the Fermi level it is lowest (0.21) at +0.25 eV."]}, "run_times": {"this_property": ["Our DFT code, r²SCAN single point with density of states (8 atoms, 405 k-points, 2,601-point k-mesh for the density of states): 77 s on 16 vCPUs (AMD EPYC)."]}}